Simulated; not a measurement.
{"formula": "Tl2BiSbS4", "space_group": "Imma", "property": "Bader charges", "method": {"name": "r²SCAN+rVV10, with Bader's analysis of the density", "program": "our DFT code", "known_error": "In our tests on over 100 crystals, our DFT code's and VASP's mean charges of an element differed by 0.01 e in the median, and by about 0.3 e at most, in perchlorates, where our DFT code's match a calculation with all the electrons."}, "notes": ["A Bader charge is not an oxidation state: in a salt it's usually smaller, and in an alloy it also counts how the atoms share the space.", "Our own script averages the atoms' charges, and gives any maximum of the density on a bond between two like atoms of a non-metal or metalloid to those atoms.", "Electrons between the atoms, as in an electride, count as an atom's unless the density has a maximum there.", "The values leave out spin–orbit coupling."], "caution": "The crystal's structure or ground state is in some doubt; see the notes after the results.", "values": {"mean_charges_e": {"Tl": 0.6, "Bi": 1.32, "Sb": 1.24, "S": -0.94}, "mean_basin_volumes_Å3": {"Tl": 28.0, "Bi": 22.6, "Sb": 21.3, "S": 26.7}}, "structure": {"cell": {"a": 8.311, "b": 8.411, "c": 11.825}, "sites": [["Tl", "4a", 0, 0, 0], ["Tl", "4c", 0.25, 0.25, 0.25], ["Bi", "4b", 0, 0, 0.5], ["Sb", "4d", 0.25, 0.25, 0.75], ["S", "8h", 0, 0.0268, 0.7402], ["S", "8i", 0.2301, 0.25, 0.5137]], "relaxed_in": "r²SCAN+rVV10", "starting_structure": "a calculated one from the Alexandria database"}, "ground_state": {"method": "r²SCAN+rVV10", "program": "our DFT code", "energy_above_hull_meV_per_atom": 45, "magnetic_order": "none"}, "notes_on_the_results": {"notes": ["The remaining notes are on the crystal's structure and ground state.", "The ground state's bands, in r²SCAN+rVV10, touch or overlap only slightly, and that functional can close a real gap."]}, "run_times": {"this_property": ["Our DFT code, r²SCAN+rVV10 single point with Bader charges (16 atoms, 6×6×6 k-mesh): 24 s on 16 vCPUs (Intel Xeon)."]}}